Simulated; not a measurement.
{"property": "core-level binding energies and their shifts (XPS)", "surface": "bare amorphous HfO₂", "species": "HF (hydrogen fluoride), after a reaction on the surface. It is split into F (bonded to the surface's Hf) and H (bonded to the surface's O). Within the adsorbate 1 F–H bond opened.", "structure_from": "r²SCAN+rVV10 in our DFT code relaxed it, after a search with a learned potential. That search was for the whole adsorbate and met this product on the way, so other products may lie lower, and the barrier to it wasn't calculated. In that functional it lies at -2.87 eV from the clean slab and the free adsorbate.", "series": ["Core levels of the products of the adsorption of the hydrides of C, N, O and F on bare amorphous HfO₂, changing the element", "Core levels of the products of the adsorption of the hydrogen halides on bare amorphous HfO₂, changing the halogen", "Core levels of the products of the adsorption of HF on bare HfO₂, changing its form and face", "Core levels of the products of the adsorption of HF on amorphous HfO₂, changing how the surface is ended"], "slab": "The slab was cut from a glass that the learned potential PET-MAD-S 1.6 quenched from the melt, and that r²SCAN+rVV10 relaxed to zero stress. Its lower part is held, and carries three split water molecules. That potential placed the water, and annealed the slab, and r²SCAN+rVV10 then chose among several forms. Here its cell has 59 O, 28 Hf, 7 H and F in all, on 1.19 nm², which makes 0.84 of the added species per nm². This is one patch of 1.2 nm² of one glass, whose sites differ from each other and from other patches'.", "definition": "A binding energy is the energy that takes one electron out of that atom's core shell, with the other electrons relaxed and the nuclei held, as in the main line of an X-ray photoelectron spectrum (XPS). It counts from the clean face's vacuum level, with the substrate's own lines held where they are on the clean face, as spectra are aligned in practice. A measured spectrum counts from the sample's Fermi level, and so lies several eV lower, so it's the distances between the lines here, the substrate's included, that compare with one. A shift is this line less the other, so that a positive one is a higher binding energy. Its initial-state part is the change in the depth of the shell's Kohn–Sham level without a hole, and its final-state part is the rest, which is negative where the hole is better screened. Satellites, multiplets and vibrations are left out.", "method": "Plane-wave PAW DFT in VASP 6.6.1, in r²SCAN, HSE06 and PBEsol, all on that one structure, with a cutoff of 450 eV, real-space projectors, Gaussian smearing of 0.05 eV, the Γ point, and the Coulomb kernel cut off across the vacuum. The PAW files are O, Hf_sv_GW, H and F. Each energy is the difference of two self-consistent total energies, with and without the hole (ΔSCF). The hole is spherical and has no spin, and the rest of the core is frozen. The runs have no spin. The electron leaves the slab. Our own classical correction turns the thin slab, with a hole in every cell, into a thick solid with one hole. It treats the hole as a charge in a layered dielectric (after Komsa and Pasquarello, Phys. Rev. Lett. 110, 095505, 2013), whose permittivity is the slab's own answer to a field in r²SCAN. With a hole the bands' fillings are held, with few or no empty bands, so VASP's warnings of too few bands and of their order are expected. The energy is minimised until a step gains under 3 meV, or for at most 16 steps (twice, if those still gain over 30), in PBEsol from the ground state's orbitals, and then in each other functional from the last one's. That aims at the state which grows out of the ground state, though where the hole pulls an empty level down, electrons can drift into it. Charges are Bader's, from critic2, and count the hole's own. They're only a rough guide to a shift, since a hole makes its atom's basin swell, and the border between two atoms of one element moves easily. So a species' gain of Bader electrons overstates what the hole draws from the slab, most of all where its atom is bonded to the surface. A bond here is a distance within about 0.4 Å of the sum of two covalent radii.", "scale": "The calculation gives only differences, so each functional is made to match one measured line of each element, which no shift depends on: F 1s at 694.31 eV in HF gas (as given by Beach, 1985); Hf 4f7/2 at 14.2 eV from the Fermi level in hafnium (as given by the X-Ray Data Booklet), with HSE06 made to match r²SCAN on HfCl4 gas instead; O 1s at 539.9 eV in H2O gas (as given by Ozaki et al., 2016). ", "known_errors": "Our lab check was on OH, water and small molecules on oxides, half of them on TiO₂. r²SCAN missed 14 measured shifts between two lines of one element in one sample by 0.30 eV on average, or 11% of their mean size (HSE06 by 0.31 eV and PBEsol by 0.29 eV), and by 1.1 at most, and had the right sign in 14 of the 14 of 0.2 eV or more. It missed 4 distances between lines of unlike elements by 0.34 eV on average, or 0.16% (HSE06 by 0.26 eV and PBEsol by 0.53 eV), and by 0.5 at most. That met our own marks. It had no case like this one, with such a species on this sort of substrate, so these values' errors may be larger. A transition metal's own line in a compound is less sure: r²SCAN missed 6 measured shifts of Ti, Cr, Fe and Co between gases by 0.45 eV on average, or 18% (HSE06 by 0.30 eV). The scale of Hf is set in a metallic crystal, and carries over to other materials less well. On such scales r²SCAN's binding energies of gases were off from measurements by -0.1 to +0.1 eV for Sn, -1.2 to -0.3 eV for Ti, -1.1 to -0.3 eV for Cr, +0.3 to +0.4 eV for Fe and +0.2 to +0.9 eV for Co (at most 0.3%), and no other element was tested. A distance between such a line and another element's has that error too, and shifts between like compounds should be surer. On the molecules by which we chose the PAW files, r²SCAN's shifts differed on average from those of all-electron PySCF, whose whole core relaxes, by 0.03 eV for F (3%; 8 molecules; 0.01 eV in the final-state part alone), 0.04 eV for Hf (2%; 3 molecules; 0.25 eV in the final-state part alone) and 0.03 eV for O (2%; 8 molecules; 0.05 eV in the final-state part alone). In tests on a few insulators and semiconductors, a line moved by 0.03 eV on average and 0.16 at most with the holes twice as far apart, at the same coverage (21 holes, in PBEsol); by 0.03 eV on average and 0.10 at most with a thicker slab (9 holes, in PBEsol); by 0.01 eV on average and 0.08 at most with a finer k-mesh (15 holes, in PBEsol); by 0.03 eV on average and 0.13 at most with a cutoff of 600 eV and exact projectors (9 holes, in r²SCAN). Between our thin slabs of one compound, the distance of the substrate's own lines from each other varies by up to about 0.4 eV (0.7 in SrTiO₃). No shift of a surface species from a free molecule was checked against measurements, and such a one also has the error of the face's vacuum level. The lines are for this coverage, and include the field of the species in the other cells. In three PBEsol tests outside metals, a quarter of the coverage moved a line by 0.14 to 0.37 eV, or 14 to 27% of the species' change to the vacuum level. A line also depends on its structure: bonds 0.02 Å shorter moved one molecule's Hf 4f by 0.22 eV.", "substrate": {"about": "Its own lines are of a hole on one atom near the clean slab's middle, which is only 5 Å under its outermost atoms, moved by their initial-state shifts to the mean of that element's atoms there.", "binding_energy_eV": {"Hf 4f7/2": {"r²SCAN": 21.77, "HSE06": 21.77, "PBEsol": 21.44}, "O 1s": {"r²SCAN": 535.61, "HSE06": 535.62, "PBEsol": 535.77}}, "standard_deviation_of_those_atoms'_levels_in_r²SCAN_eV": {"Hf": 0.26, "O": 0.36}, "electronic_permittivity_in_the_slab's_middle_in_r²SCAN": 4.4, "change_of_the_vacuum_level_from_the_clean_face's_in_r²SCAN_eV": -0.03}, "lines": [{"line": "F 1s", "atom": "F1", "which_is": "F, bonded to Hf of the surface", "atoms_like_it_with_itself": 1, "bond_lengths_ang": {"surface Hf": [1.91]}, "height_over_the_clean_face's_outermost_heavy_atom_ang": 0.1, "binding_energy_eV": {"r²SCAN": 689.63, "HSE06": 689.58, "PBEsol": 689.67}, "shifts": [{"from": "free HF's F bonded to H", "eV": {"r²SCAN": -4.68, "HSE06": -4.73, "PBEsol": -4.64}, "initial-state_part_in_r²SCAN_eV": -1.09, "final-state_part_in_r²SCAN_eV": -3.59}], "in_r²SCAN": {"bader_charge_without_and_with_the_hole_e": [-0.7, 0.04], "species'_gain_of_bader_electrons_with_the_hole": 0.26, "correction_for_the_hole's_images_already_included_eV": 2.55}}, {"line": "Hf 4f7/2", "atom": "Hf2", "which_is": "surface Hf bonded to 5 O, and to F of the species", "atoms_like_it_with_itself": 1, "bond_lengths_ang": {"O": [2.06, 2.06, 2.17, 2.2, 2.24], "species F": [1.91]}, "height_over_the_clean_face's_outermost_heavy_atom_ang": -1.7, "binding_energy_eV": {"r²SCAN": 22.1, "HSE06": 22.11, "PBEsol": 21.75}, "shifts": [{"from": "the substrate's own line", "eV": {"r²SCAN": 0.32, "HSE06": 0.34, "PBEsol": 0.31}, "initial-state_part_in_r²SCAN_eV": 0.05, "final-state_part_in_r²SCAN_eV": 0.27}], "in_r²SCAN": {"bader_charge_without_and_with_the_hole_e": [2.67, 2.84], "correction_for_the_hole's_images_already_included_eV": 2.32}}, {"line": "O 1s", "atom": "O3", "which_is": "surface O bonded to H and 2 Hf", "atoms_like_it_with_itself": 1, "bond_lengths_ang": {"H": [0.96], "Hf": [2.18, 2.18]}, "height_over_the_clean_face's_outermost_heavy_atom_ang": -0.4, "binding_energy_eV": {"r²SCAN": 537.31, "HSE06": 537.3, "PBEsol": 537.33}, "shifts": [{"from": "the substrate's own line", "eV": {"r²SCAN": 1.7, "HSE06": 1.68, "PBEsol": 1.56}, "initial-state_part_in_r²SCAN_eV": 0.55, "final-state_part_in_r²SCAN_eV": 1.15}], "in_r²SCAN": {"bader_charge_without_and_with_the_hole_e": [-1.31, -0.82], "correction_for_the_hole's_images_already_included_eV": 2.48}}], "agreement_of_the_functionals": {"shifts_whose_sign_they_agree_on": 3, "shifts_whose_sign_they_disagree_on": 0, "their_mean_span": "0.09 eV, or 4% of the shifts' mean size"}, "clean_face's_top_atoms'_binding_energies_in_r²SCAN_eV": ["O bonded to 3 Hf, 2.7 Å deep: 535.61", "Hf bonded to 5 O, 0.8 Å deep: 21.31", "Hf bonded to 5 O, 1.9 Å deep: 21.94", "O bonded to 2 Hf, 0.5 Å deep: 534.55", "O bonded to 2 Hf, 0.4 Å deep: 535.39", "Hf bonded to 6 O, 1.3 Å deep: 21.36", "Hf bonded to 6 O, 2.1 Å deep: 22.14", "Hf bonded to 7 O, 2.2 Å deep: 22.02", "O bonded to 4 Hf, 2.2 Å deep: 536.06"], "structure": {"about": "In Å, with z along the outward normal. The atoms with lines are numbered, and the rest of the species and the slab's nearest atoms follow.", "cell_ang": [[11.045, 0.0, 0.0], [-0.301, 10.819, 0.0], [0.0, 0.0, 22.0]], "atoms": ["F1 0.00 0.00 0.00", "Hf2 -0.63 -0.27 -1.78", "O3 0.40 3.57 -0.58", "H -0.07 3.35 0.23", "O 0.34 1.07 -3.01", "O 0.69 -1.82 -2.08", "O -1.71 1.59 -1.45", "Hf -0.45 3.02 -2.51", "Hf 1.97 5.00 -1.08", "O -1.78 -2.11 -1.44", "O -2.26 -0.21 -3.32", "O 1.42 3.97 -2.73", "O -1.18 -5.81 -2.15", "O 3.61 4.00 -0.61", "Hf -3.38 -1.90 -2.66", "O 1.46 6.69 -0.16", "Hf -3.50 1.50 -2.47", "Hf -0.79 -3.77 -2.26", "O -4.20 -0.27 -1.60", "O -0.69 -2.97 -4.13"]}, "run_times": ["the ground state of a slab in VASP, in PBEsol and then r²SCAN and then HSE06, with its answer to a field (95 atoms): 2,332 s on 16 vCPUs (AMD EPYC).", "a core hole of a slab in VASP, in PBEsol and then r²SCAN and then HSE06, 3 runs (95 atoms): 1,016 to 1,210 s each on 16 vCPUs (AMD EPYC)."]}